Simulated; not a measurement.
{"property": "core-level binding energies and their shifts (XPS)", "surface": "amorphous SiO₂ with 4.1 OH per nm²", "species": "What this step leaves on the surface.", "step": "Later ligand exchange, on amorphous SiO₂ with 4.1 OH per nm²: first SiCl₄ binds at O–H and loses Cl as HCl; then the grafted group loses Cl as HCl to another O–H; and in this step the grafted group loses Cl as HCl to another O–H", "equation": "O–H* + (O)₂SiCl₂* → (O)₃SiCl* + HCl", "notation": "A star marks what is bound to the surface. The atoms before a grafted atom count the surface's hydrogens that its ligands have taken, and it may be bonded to more.", "molecules": ["SiCl₄, silicon tetrachloride", "HCl, hydrogen chloride"], "series": ["Core levels after a step on several surfaces: first SiCl₄ binds at X–H and loses Cl as HCl; then the grafted group loses Cl as HCl to another X–H; and in this step the grafted group loses Cl as HCl to another X–H, changing the surface", "Core levels after a step on amorphous SiO₂ with 4.1 OH per nm²: first MCl₄ binds at O–H and loses Cl as HCl; then the grafted group loses Cl as HCl to another O–H; and in this step the grafted group loses Cl as HCl to another O–H, changing the central atom M", "Core levels after a step on amorphous SiO₂ with 4.1 OH per nm²: first SiL₄ binds at O–H and loses L as HL; then the grafted group loses L as HL to another O–H; and in this step the grafted group loses L as HL to another O–H, changing the ligand L", "Core levels after a step on amorphous SiO₂ with 4.1 OH per nm²: first a precursor of Si binds at O–H and loses Cl as HCl; then the grafted group loses Cl as HCl to another O–H; and in this step the grafted group loses Cl as HCl to another O–H, changing the rest of the precursor", "Core levels after a step on amorphous SiO₂ with 4.1 OH per nm²: SiCl₄ loses one Cl after another, the first as it arrives from the gas, changing the number of ligands already lost"], "slab": "The slab was cut from a glass that the learned potential PET-MAD-S 1.6 quenched from the melt, and that r²SCAN+rVV10 relaxed to zero stress. Its lower part is held, and the cut bonds there are capped with H or OH. That potential chose which silanols to condense, and annealed the top, and r²SCAN+rVV10 then chose among several forms. Here its cell has 60 O, 30 Si, 9 H and Cl in all, on 1.45 nm², which makes 0.69 of the added species per nm². This is one patch of 1.5 nm² of one glass, whose sites differ from each other and from other patches'. It has strained small rings, and hollows about 5 Å deep. The clean face is metastable, as a rearranged form of a slab of 101 atoms lies about 1.6 eV lower in r²SCAN+rVV10.", "definition": "A binding energy is the energy that takes one electron out of that atom's core shell, with the other electrons relaxed and the nuclei held, as in the main line of an X-ray photoelectron spectrum (XPS). It counts from the clean face's vacuum level, with the substrate's own lines held where they are on the clean face, as spectra are aligned in practice. A measured spectrum counts from the sample's Fermi level, and so lies several eV lower, so it's the distances between the lines here, the substrate's included, that compare with one. A shift is this line less the other, so that a positive one is a higher binding energy. Its initial-state part is the change in the depth of the shell's Kohn–Sham level without a hole, and its final-state part is the rest, which is negative where the hole is better screened. Satellites, multiplets and vibrations are left out.", "method": "Plane-wave PAW DFT in VASP 6.6.1, in r²SCAN, HSE06 and PBEsol, all on that one structure, with a cutoff of 450 eV, real-space projectors, Gaussian smearing of 0.05 eV, the Γ point, and the Coulomb kernel cut off across the vacuum. The PAW files are O, Si_GW, H and Cl_GW. Each energy is the difference of two self-consistent total energies, with and without the hole (ΔSCF). The hole is spherical and has no spin, and the rest of the core is frozen. The runs have no spin. The electron leaves the slab. Our own classical correction turns the thin slab, with a hole in every cell, into a thick solid with one hole. It treats the hole as a charge in a layered dielectric (after Komsa and Pasquarello, Phys. Rev. Lett. 110, 095505, 2013), whose permittivity is the slab's own answer to a field in r²SCAN. With a hole the bands' fillings are held, with few or no empty bands, so VASP's warnings of too few bands and of their order are expected. The energy is minimised until a step gains under 3 meV, or for at most 16 steps (twice, if those still gain over 30), in PBEsol from the ground state's orbitals, and then in each other functional from the last one's. That aims at the state which grows out of the ground state, though where the hole pulls an empty level down, electrons can drift into it. Charges are Bader's, from critic2, and count the hole's own. They're only a rough guide to a shift, since a hole makes its atom's basin swell, and the border between two atoms of one element moves easily. So a species' gain of Bader electrons overstates what the hole draws from the slab, most of all where its atom is bonded to the surface. A bond here is a distance within about 0.4 Å of the sum of two covalent radii. For H that is 0.3 Å, so a line's fragment may be named without an H that bridges to the surface.", "scale": "The calculation gives only differences, so each functional is made to match one measured line of each element, which no shift depends on: Si 2p3/2 at 107.1 eV in SiH4 gas (our estimate from the 107.3 eV that Ozaki et al., 2016 give for Si 2p, which we take for the doublet's centre); Cl 2p3/2 at 207.39 eV in HCl gas (as given by Beach, 1985); O 1s at 539.9 eV in H2O gas (as given by Ozaki et al., 2016).", "known_errors": "Our lab check was on OH, water and small molecules on oxides, half of them on TiO₂. r²SCAN missed 14 measured shifts between two lines of one element in one sample by 0.30 eV on average, or 11% of their mean size (HSE06 by 0.31 eV and PBEsol by 0.29 eV), and by 1.1 at most, and had the right sign in 14 of the 14 of 0.2 eV or more. It missed 4 distances between lines of unlike elements by 0.34 eV on average, or 0.16% (HSE06 by 0.26 eV and PBEsol by 0.53 eV), and by 0.5 at most. That met our own marks. It had no case like this one, with such a species on this sort of substrate, so these values' errors may be larger. On the molecules by which we chose the PAW files, r²SCAN's shifts differed on average from those of all-electron PySCF, whose whole core relaxes, by 0.18 eV for Si (7%; 6 molecules; 0.11 eV in the final-state part alone), 0.09 eV for Cl (3%; 7 molecules; 0.03 eV in the final-state part alone) and 0.03 eV for O (2%; 8 molecules; 0.05 eV in the final-state part alone). In tests on a few insulators and semiconductors, a line moved by 0.03 eV on average and 0.16 at most with the holes twice as far apart, at the same coverage (21 holes, in PBEsol); by 0.03 eV on average and 0.10 at most with a thicker slab (9 holes, in PBEsol); by 0.01 eV on average and 0.08 at most with a finer k-mesh (15 holes, in PBEsol); by 0.03 eV on average and 0.13 at most with a cutoff of 600 eV and exact projectors (9 holes, in r²SCAN). Between our thin slabs of one compound, the distance of the substrate's own lines from each other varies by up to about 0.4 eV (0.7 in SrTiO₃). No shift of a surface species from a free molecule was checked against measurements, and such a one also has the error of the face's vacuum level. The lines are for this coverage, and include the field of the species in the other cells. In three PBEsol tests outside metals, a quarter of the coverage moved a line by 0.14 to 0.37 eV, or 14 to 27% of the species' change to the vacuum level. A line also depends on its structure: bonds 0.02 Å shorter moved one molecule's Hf 4f by 0.22 eV.", "substrate": {"about": "Its own lines are of a hole on one atom near the clean slab's middle, which is only 5 Å under its outermost atoms, moved by their initial-state shifts to the mean of that element's atoms there.", "binding_energy_eV": {"Si 2p3/2": {"r²SCAN": 108.86, "HSE06": 108.91, "PBEsol": 108.59}, "O 1s": {"r²SCAN": 538.2, "HSE06": 538.17, "PBEsol": 538.16}}, "standard_deviation_of_those_atoms'_levels_in_r²SCAN_eV": {"Si": 0.18, "O": 0.16}, "electronic_permittivity_in_the_slab's_middle_in_r²SCAN": 2.3, "change_of_the_vacuum_level_from_the_clean_face's_in_r²SCAN_eV": 0.04}, "lines": [{"line": "Si 2p3/2", "atom": "Si1", "which_is": "Si in ClSi, bonded to Cl, and to 3 O of the surface", "atoms_like_it_with_itself": 1, "bond_lengths_ang": {"Cl": [2.03], "surface O": [1.64, 1.64, 1.65]}, "height_over_the_clean_face's_outermost_heavy_atom_ang": -0.3, "binding_energy_eV": {"r²SCAN": 109.19, "HSE06": 109.26, "PBEsol": 108.93}, "shifts": [{"from": "the substrate's own line", "eV": {"r²SCAN": 0.33, "HSE06": 0.34, "PBEsol": 0.34}, "initial-state_part_in_r²SCAN_eV": 0.35, "final-state_part_in_r²SCAN_eV": -0.02}, {"from": "free SiCl4's Si bonded to 4 Cl", "eV": {"r²SCAN": -1.01, "HSE06": -1.02, "PBEsol": -1.06}, "initial-state_part_in_r²SCAN_eV": -0.77, "final-state_part_in_r²SCAN_eV": -0.24}], "in_r²SCAN": {"bader_charge_without_and_with_the_hole_e": [3.15, 3.17], "species'_gain_of_bader_electrons_with_the_hole": 0.59, "correction_for_the_hole's_images_already_included_eV": 2.33}}, {"line": "Cl 2p3/2", "atom": "Cl2", "which_is": "Cl in ClSi, bonded to Si", "atoms_like_it_with_itself": 1, "bond_lengths_ang": {"Si": [2.03]}, "height_over_the_clean_face's_outermost_heavy_atom_ang": 1.6, "binding_energy_eV": {"r²SCAN": 205.78, "HSE06": 205.8, "PBEsol": 205.73}, "shifts": [{"from": "free SiCl4's Cl bonded to Si", "eV": {"r²SCAN": -0.93, "HSE06": -0.92, "PBEsol": -0.96}, "initial-state_part_in_r²SCAN_eV": -0.44, "final-state_part_in_r²SCAN_eV": -0.49}], "in_r²SCAN": {"bader_charge_without_and_with_the_hole_e": [-0.76, 0.05], "species'_gain_of_bader_electrons_with_the_hole": 0.19, "correction_for_the_hole's_images_already_included_eV": 2.47}}, {"line": "O 1s", "atom": "O3", "which_is": "surface O bonded to Si, and to Si of the species", "atoms_like_it_with_itself": 3, "bond_lengths_ang": {"Si": [1.65], "species Si": [1.64]}, "height_over_the_clean_face's_outermost_heavy_atom_ang": -0.5, "binding_energy_eV": {"r²SCAN": 538.28, "HSE06": 538.28, "PBEsol": 538.27}, "shifts": [{"from": "the substrate's own line", "eV": {"r²SCAN": 0.07, "HSE06": 0.11, "PBEsol": 0.1}, "initial-state_part_in_r²SCAN_eV": 0.02, "final-state_part_in_r²SCAN_eV": 0.05}], "in_r²SCAN": {"bader_charge_without_and_with_the_hole_e": [-1.6, -0.89], "correction_for_the_hole's_images_already_included_eV": 2.29}}], "agreement_of_the_functionals": {"shifts_whose_sign_they_agree_on": 3, "shifts_whose_sign_they_disagree_on": 0, "other_shifts_within_0.1_eV_of_zero_in_one_or_more": 1, "their_mean_span": "0.04 eV, or 6% of the shifts' mean size"}, "clean_face's_top_atoms'_binding_energies_in_r²SCAN_eV": ["O bonded to H and Si, 0.0 Å deep: 537.80", "O bonded to H and Si, 0.4 Å deep: 538.92", "Si bonded to 4 O, 1.7 Å deep: 108.88", "O bonded to 2 Si, 2.8 Å deep: 538.15"], "structure": {"about": "In Å, with z along the outward normal. The atoms with lines are numbered, and the rest of the species and the slab's nearest atoms follow.", "cell_ang": [[12.048, 0.0, 0.0], [-0.184, 12.041, 0.0], [0.0, 0.0, 22.0]], "atoms": ["Si1 0.00 0.00 0.00", "Cl2 -0.62 0.24 1.92", "O3 0.43 -1.57 -0.15", "O 1.14 1.14 -0.29", "Si -0.22 -2.56 -1.31", "O -1.21 0.39 -1.05", "O 0.22 -1.71 -2.59", "O -1.80 -2.50 -1.02", "Si 0.85 2.58 -1.03", "O 0.27 -4.10 -1.61", "Si -1.92 1.87 -1.28", "O -0.73 2.93 -0.91", "O -3.46 -0.70 0.22", "H -3.47 1.20 0.10"]}, "run_times": ["the ground state of a slab in VASP, in PBEsol and then r²SCAN and then HSE06, with its answer to a field (100 atoms): 838 s on 16 vCPUs (AMD EPYC).", "a core hole of a slab in VASP, in PBEsol and then r²SCAN and then HSE06, 3 runs (100 atoms): 605 to 665 s each on 16 vCPUs (AMD EPYC)."]}